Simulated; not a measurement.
{"formula": "BaTeO4", "space_group": "I4_1/a", "property": "electric field gradients and quadrupole couplings", "method": {"name": "r²SCAN", "program": "dft", "known_error": "In our tests on 74 crystals, 83 quadrupole couplings of various elements lay typically 10% from the measured ones, and within 25% four times in five, though small ones can be far off."}, "notes": ["The gradients are for atoms at rest. Vzz is the tensor's principal value of largest size. A coupling is the size of eQVzz/h, for the isotope's tabulated quadrupole moment Q (Stone, IAEA, INDC(NDS)-0833, 2021).", "Spin–orbit coupling is left out, which can move the gradients at and beside Te. In our tests it moved some heavy elements' by next to nothing, and Bi's in Bi₂Se₃ by over half.", "The remaining notes are on the crystal's structure and ground state.", "The gap in r²SCAN is typically 20 to 30% too narrow, by our tests."], "structure": {"origin_choice": 2, "cell": {"a": 5.698, "c": 12.598}, "sites": [["Ba", "4a", 0, 0.25, 0.125], ["Te", "4b", 0, 0.25, 0.625], ["O", "16f", 0.1354, 0.0192, 0.7044]], "relaxed_in": "r²SCAN", "starting_structure": "a calculated one from the Open Quantum Materials Database"}, "values": {"sites": {"Ba": {"Vzz_1e21_V_per_m2": -2.15, "asymmetry": 0.0, "isotope": "137Ba", "quadrupole_coupling_size_MHz": 12.3, "highest_NQR_line_MHz": 6.14}, "Te": {"Vzz_1e21_V_per_m2": 3.09, "asymmetry": 0.0}, "O": {"Vzz_1e21_V_per_m2": 15.2, "asymmetry": 0.05, "Vzz_axis": "towards a neighbouring Te", "isotope": "17O", "quadrupole_coupling_size_MHz": 9.43, "highest_NQR_line_MHz": 2.83}}}, "ground_state": {"method": "r²SCAN", "program": "dft", "energy_above_hull_meV_per_atom": 56, "magnetic_order": "none"}, "notes_on_the_results": {"notes": ["Among the atoms of O, Vzz lies along 4 different directions.", "By Löwdin's projections, O's p orbital along the axis of Vzz holds 1.41 electrons, and the two across it 1.80 each on average. These counts move charge from anions to cations, so they compare only between sites with like neighbours, and to about 0.03 electron. In our tests such counts followed large changes of a gradient, but not always those of about 10%.", "The remaining notes are on the crystal's structure and ground state.", "The crystal lies 56 meV per atom above another structure of this formula, one from the Materials Project in space group Pbcn."]}, "run_times": {"this_property": ["r²SCAN single point with electric field gradients (12 atoms, 200 k-points): 13 s on 4 vCPUs (Intel Xeon).", "r²SCAN single point (12 atoms, 200 k-points): 17 s on 4 vCPUs (Intel Xeon).", "Together these used 2.0 vCPU-minutes."]}}